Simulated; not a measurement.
{"formula": "BiVO4", "space_group": "I4_1/amd", "property": "barrier to an atom's migration", "of": {"atom": "O", "mechanism": "interstitial", "path": "the easiest"}, "method": {"name": "HSE06 in a supercell, on paths from nudged elastic bands in the learned potential PET-MAD", "program": "The DFT code, with UPET 0.3.1 and ASE 3.30 for the paths", "known_error": "In our tests on 21 barriers of charged defects in insulators, nearly all of them vacancies, HSE06 missed the measured one by 0.16 eV on average and was too low in 17, where r²SCAN missed by 0.13 eV; none of those defects was neutral."}, "notes": ["The barrier is the least energy, above the lowest form of one isolated interstitial, at which the hops that were found join into an endless path. The energy to make the interstitial, its binding to other defects, and zero-point motion are left out.", "The supercell has 48 atoms and repeats every 9.7 Å, with the crystal's lattice held. The supercell is neutral, but its interstitial may pass charge to the crystal's bands, and a real one may be charged. The lattice is r²SCAN's, and HSE06's own could give another barrier.", "The potential's own figures, the hops' lengths and the size corrections come from structures that the learned potential PET-MAD relaxed and DFT didn't. The potential was trained on r²SCAN.", "Each energy has its own size correction, for the strain between the defect and its periodic copies, which the potential finds in a cell of 288 atoms.", "HSE06 samples the supercell's whole zone with one special k-point.", "For such a defect a potential can be much farther from DFT than for a simple ion in a salt.", "The search follows a limited number of forms and hops, and can miss a lower path.", "Fixed settings of the search for hops, unless a run says otherwise: BFGS relaxes the defect's forms to 0.015 eV/Å or for 150 steps, whichever comes first. Each hop is first relaxed halfway along, in up to 5 of the roomiest ways past the atoms in between. Only hops that may bear on a barrier, and a few more, get a band, by one of those ways. Another way gets one only if its middle lies below that band's top, so a lower way can be missed. A band starts with 5 to 9 images between its ends, and has springs of 1 eV/Å² and the improved tangent. FIRE moves it to 0.3 eV/Å or for 25 steps, and then, with its top image climbing and looser limits for the others, to 0.04 eV/Å or for 80 steps. A band that passes a resting place is split there. A top image that hasn't settled is then moved on its own, by BFGS. A hop is given up if its ends relax to other places, if over 0.12 eV/Å is left on its top image, or if an atom jumps over 2.2 Å between images. In a larger cell BFGS relaxes each form and saddle to 0.01 eV/Å or for 110 steps, with a saddle kept from moving along its unstable mode, or along its band if none is found. It counts as lost there if its fastest atom's distance to one of its 4 nearest neighbours changes by over 0.3 Å. Any band still running 120 minutes into the search is stopped, and so is any relaxation at 180 minutes.", "Fixed settings of the denser bands in PET-MAD: up to 12 hops that still have no saddle, and may decide the easiest path or the barrier that was asked for, get such bands from two starts, and keep the lower. Those have 7 to 35 images between their ends, whatever number the run has set, and springs of 5 eV/Å². FIRE moves them whole for up to 250 steps, and only then do their top images climb, by BFGS. They are given up 220 minutes into the search, and in this potential the search's other two limits on time are 180 minutes longer than usual.", "Fixed settings of DFT's correction of a hop: it takes up to 10 quasi-Newton steps, which start from the potential's force constants and move no atom over 0.2 Å. They end once the next is predicted to change the energy by under 0.02 eV, or 0.06 after the last that is allowed, and that change is added. A saddle whose first forces reach 0.15 eV/Å (rms) is also tested by a step off it, if any step is left. HSE06 takes its own such steps after the semilocal functional's, from that one's geometry and force constants wherever it has settled the cell.", "The values leave out spin–orbit coupling.", "The remaining notes are on the crystal's structure and ground state.", "With spin–orbit coupling a gap in r²SCAN is usually too narrow, so it needn't be nearer the real one than the gap without."], "structure": {"origin_choice": 2, "cell": {"a": 7.303, "c": 6.441}, "sites": [["Bi", "4a", 0, 0.75, 0.125], ["V", "4b", 0, 0.25, 0.375], ["O", "16h", 0, 0.0689, 0.2059]], "relaxed_in": "r²SCAN", "starting_structure": "a measured one from the Crystallography Open Database"}, "values": {"barrier_eV": 1.44, "hops_calculated_in_DFT": [{"between": "two like interstitial sites", "atoms_move_by_Å": [2.58, 0.83], "saddle_above_the_lowest_form_eV": 1.44}], "neighbours_of_the_atom_that_moves_farthest": {"at_the_limiting_saddle": "1 V at 2.20 Å, 1 Bi at 2.31 Å and 2 O at 1.76 to 1.90 Å", "nearest_other_atom_there": "O at 2.63 Å", "nearest_V_there_had_they_not_moved": "2.13 Å", "nearest_V_when_it_is_on_its_lattice_site": "1 at 1.71 Å"}, "size_correction_in_the_barrier_eV": 0.0, "by_the_learned_potential_alone": {"barrier_eV": 1.22, "energies_along_the_limiting_hop_without_size_correction_eV": [0.0, 0.0, 0.02, 0.22, 0.98, 1.22, 1.05, 0.96, 0.81, 0.56, 0.36, 0.21, 0.1, 0.04, 0.02, 0.01], "limiting_hop_bows_by_Å": 0.3}}, "ground_state": {"method": "r²SCAN", "program": "dft", "energy_above_hull_meV_per_atom": 0, "magnetic_order": "none"}, "notes_on_the_results": {"notes": ["As the potential relaxes it, without DFT, the interstitial is at (0.30, 0.16, 0.02), with 1 V at 1.84 Å and 1 O at 1.48 Å.", "The path that was followed crosses the crystal along ⟨111⟩. With other hops, which only the potential followed here and puts no higher than the limiting one, a path crosses the crystal in all three directions.", "For comparison, r²SCAN by the DFT code puts the limiting saddle 1.17 eV above the same form of the interstitial, with the same correction for the cell's size, where HSE06 has 1.44.", "The interstitial and the saddle were both started with a spin, and ended with none.", "On the interstitial as r²SCAN had relaxed it, HSE06 found forces of 0.46 eV/Å (rms), and took 1 step, which moved atoms by up to 0.04 Å. On the saddle as r²SCAN had relaxed it, HSE06 found forces of 0.45 eV/Å (rms), and took 1 step, which moved atoms by up to 0.07 Å.", "Of 21 candidate hops, the potential has a finished band for 10. The search dropped 7 of the 21 beforehand, for lying over about 5 eV halfway or for sliding to another resting place. With no correction for the cell's size, it has the limiting hop's top at 1.22 eV. The lowest hops that this calculation left to the potential are one in which 2 atoms move together, by 0.83 and 0.83 Å, with its top at 0.08 eV; one in which 2 atoms move together, by 3.13 and 0.83 Å, at 1.77 eV. Those with no finished band include one in which 2 atoms move, by 3.29 and 0.83 Å, whose roughly relaxed middle lies at 1.08 eV.", "HSE06's barrier was sought only for the easiest path. In the semilocal functional, the easiest path takes 1.17 eV, and joining hops into one network in all three directions takes 1.17 eV, by a calculation that rests partly on structures which only the potential relaxed.", "In the supercell the potential has 1.22 eV for the saddle that limits its own easiest path, and on the same structures, with no atom moved, a second potential, PET-OMat, has 1.03 eV.", "The remaining notes are on the crystal's structure and ground state.", "Without spin–orbit coupling, a wide gap in r²SCAN of an oxide of Bi is typically within about 10% of the measured edge of absorption."]}, "run_times": {"this_property": ["HSE06 single point, 6 runs: from 6 s (12 atoms, 3×3×3 k-mesh) to 47 s (49 atoms, 1 k-point, spin-polarised) on 16 vCPUs (AMD EPYC), summing to 3.6 min.", "r²SCAN single point, 5 runs: from 6 s (12 atoms, 3×3×3 k-mesh) to 25 s (49 atoms, 1 k-point, spin-polarised) on 4 vCPUs (AMD EPYC), summing to 93 s.", "The learned potential PET-MAD, relaxations and nudged elastic bands for an interstitial's hops, then single points of the smaller cell in PET-OMat (49 atoms, at least 10 paths, minima and saddles relaxed again with 289 atoms): 4.1 h on 16 vCPUs (Intel Xeon).", "The learned potential PET-MAD, finite-difference Hessian to precondition DFT's steps, 2 runs (49 atoms): 43 to 53 s each on 4 vCPUs (AMD EPYC).", "Together these used 68 vCPU-hours."]}}